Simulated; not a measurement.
{"formula": "LaHf2F11", "space_group": "Ibam", "property": "elastic stiffness", "method": {"name": "r²SCAN, from the stresses under strains of about 1% with the atoms relaxed, at 0 K", "program": "dft", "known_error": "In our tests of r²SCAN on semiconductors and insulators without moments, the bulk modulus was typically 6% from the measured one (167 crystals), and the shear modulus 4%, mostly too high (57)."}, "notes": ["The constants are the independent ones, in Voigt's notation, with x along a and y in the plane of a and b.", "The first three moduli are a polycrystal's, as Hill's means of Reuss's and Voigt's bounds, and they give the sound speeds and the Debye temperature. The hydrostatic bulk modulus is a single crystal's, in the limit of zero pressure. The minimum conductivity is Cahill's estimate of what vibrations alone would carry in the same solid fully disordered, at high temperature, and isn't the crystal's.", "An elastically stable crystal can still have unstable vibrations.", "The values leave out spin–orbit coupling.", "The remaining notes are on the crystal's structure and ground state.", "The gap of a halide in r²SCAN is typically 25 to 35% too narrow, by our tests."], "values": {"bulk_modulus_GPa": 87.0, "shear_modulus_GPa": 45.5, "young_modulus_GPa": 116, "poisson_ratio": 0.28, "elastically_stable": true, "elastic_constants_GPa": {"C11": 192, "C12": 68.1, "C13": 51.1, "C22": 159, "C23": 68.1, "C33": 96.7, "C44": 41.5, "C55": 48.5, "C66": 61.9}, "density_g_per_cm3": 5.37, "hydrostatic_bulk_modulus_GPa": 82.7, "bulk_modulus_bounds_GPa": [82.7, 91.3], "shear_modulus_bounds_GPa": [43.2, 47.7], "universal_anisotropy_index": 0.63, "bulk_over_shear_modulus": 1.92, "young_moduli_along_x_y_z_GPa": [156, 105, 64.6], "linear_compressibilities_along_x_y_z_per_TPa": [2.48, 1.95, 7.66], "longitudinal_sound_speed_km_per_s": 5.25, "transverse_sound_speed_km_per_s": 2.91, "mean_sound_speed_km_per_s": 3.24, "debye_temperature_K": 386, "minimum_lattice_thermal_conductivity_W_per_m_K": 0.99}, "structure": {"cell": {"a": 7.76, "b": 10.089, "c": 11.146}, "sites": [["La", "4a", 0, 0, 0.25], ["Hf", "8j", 0.1314, 0.3196, 0], ["F", "4d", 0.5, 0, 0], ["F", "8j", 0.1314, 0.7196, 0], ["F", "16k", 0.1022, 0.1879, 0.1351], ["F", "16k", 0.238, 0.0768, 0.3732]], "relaxed_in": "r²SCAN", "starting_structure": "a calculated one from the Materials Project"}, "ground_state": {"method": "r²SCAN", "program": "dft", "energy_above_hull_meV_per_atom": 8, "magnetic_order": "none"}, "run_times": {"this_property": ["r²SCAN relaxation in a fixed cell for the elastic constants, 6 runs (28 atoms, 45 k-points): from 21 s (2 steps) to 2.2 min (6 steps) on 4 vCPUs, summing to 8.0 min.", "r²SCAN relaxation in a fixed cell for the elastic constants (28 atoms, 45 k-points, 5 steps): 34 s on 16 vCPUs (Intel Xeon).", "Together these used 41 vCPU-minutes."]}}